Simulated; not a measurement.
{"formula": "MgHfIn2", "space_group": "P4/mmm", "property": "Bader charges", "method": {"name": "r²SCAN, with Bader's analysis of the density", "program": "our DFT code", "known_error": "In our tests on over 100 crystals, our DFT code's and VASP's mean charges of an element differed by 0.01 e in the median, and by about 0.3 e at most, in perchlorates, where our DFT code's match a calculation with all the electrons."}, "notes": ["A Bader charge is not an oxidation state: in a salt it's usually smaller, and in an alloy it also counts how the atoms share the space.", "Our own script averages the atoms' charges, and gives any maximum of the density on a bond between two like atoms of a non-metal or metalloid to those atoms.", "Electrons between the atoms, as in an electride, count as an atom's unless the density has a maximum there.", "The values leave out spin–orbit coupling."], "caution": "The crystal's structure or ground state is in some doubt; see the notes after the results.", "values": {"mean_charges_e": {"Mg": 1.5, "Hf": 0.76, "In": -1.13}, "mean_basin_volumes_Å3": {"Mg": 7.5, "Hf": 19.0, "In": 30.5}}, "structure": {"cell": {"a": 3.134, "c": 8.898}, "sites": [["Mg", "1a", 0, 0, 0], ["Hf", "1b", 0, 0, 0.5], ["In", "2h", 0.5, 0.5, 0.252]], "relaxed_in": "r²SCAN", "starting_structure": "a calculated one from the Alexandria database"}, "ground_state": {"method": "r²SCAN", "program": "our DFT code", "energy_above_hull_meV_per_atom": 71, "magnetic_order": "none"}, "notes_on_the_results": {"notes": ["The remaining notes are on the crystal's structure and ground state.", "The crystal's relaxation moved far from the starting structure.", "Another structure of this formula, one from Alexandria in space group P4/mmm too but with its atoms arranged differently, lies 65 meV per atom below the crystal."]}, "run_times": {"this_property": ["Our DFT code, r²SCAN single point with Bader charges (4 atoms, 2,420 k-points): 31 s on 4 vCPUs (Intel Xeon)."]}}